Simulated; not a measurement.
{"property": "adsorption energy", "adsorbate": "InMe3", "adsorbate_name": "trimethylindium", "adsorbate_formula": "C3H9In", "surface": "bare Cu(110)", "series": ["Adsorption of InMe3 on bare Cu, changing the face"], "definition": "The energy of the slab with one adsorbate, less those of the relaxed clean slab and the free adsorbate, so that a negative one means binding. It has no zero-point, thermal or spin–orbit term.", "method": "Plane-wave PAW DFT, with a dipole correction and Gaussian smearing of 0.2 eV, extrapolated to none. r²SCAN+rVV10 relaxed the slabs at a cutoff of 570 eV with a shifted 2×2 mesh, and their energies are single points with a shifted 4×4 mesh. rev-vdW-DF2 and vdW-DF2 each relaxed the lowest structure and its references again, with no search of its own (so a looser form may be lower in it) and with the slab scaled to its own lattice, at 510 eV (570 for vdW-DF2). The free adsorbate is in a box, at Γ with 0.01 eV of smearing, relaxed from a conformer that the learned potential OrbMol chose. The DFT code's cutoffs are the middle of a smooth edge, and its single points have its search for lower electronic states. The slab's runs have no spin.", "slab": "The slab was cut from the bulk crystal, with 6 atomic layers. The lowest 2 are held at the bulk's places. Its cell has 72 Cu, and one adsorbate on one side, which is 0.93 per nm².", "search": "The learned potential PET-MAD with D3 and another learned potential proposed poses from 240 starts and 48 further moves. DFT took a few steps in 16 trials, and went on to relax 6. The search was for the whole molecule, and didn't look for its reactions, whose products may lie much lower. Starts were put in contact, so a barrier may lie between the gas and a structure here.", "known_errors": "Against 21 measured energies of atoms, CH₃, CO and NO on late transition metals, most at a higher coverage than ours, r²SCAN+rVV10 failed our check. It missed them by 0.55 eV on average (23% of their mean), always binding too strongly, and changes between like cases by 0.14 eV (38%). The other methods' errors in the energies were 20% in rev-vdW-DF2, 8% in vdW-DF2 and 8% in RPBE. For CO and NO alone r²SCAN+rVV10's error was 51%, and it put CO on another site on 4 of 5 metals where it is measured on top. None of those adsorbates had In. Against the RPA on its own structures, on Cu, Ru, Mo and TiN, r²SCAN+rVV10 bound molecules more strongly by 0.42 eV on average (44%, in 38 cases), and atoms and radicals by 0.45 eV (12%, in 17). rev-vdW-DF2 did so by 21% and 13%. In 70 random cases, two searches that were at least as thorough as this one differed by over 0.05 eV in five (by up to 1.2 eV, or about 50%), and in a sixth only one of them found a minimum with the molecule whole. So a lower structure is missed in a few per cent or more. In 25 cases, 1.3 to 2 times the area moved the energy by 0.02 eV on average (1%), and 0.19 at most. On ten metallic faces two more held layers moved CO's and O's energies by 0.06 eV on average (2%), and by 0.13 at most.", "outcome": "No start stayed whole when DFT relaxed it, even one that began with no bond to the surface, so there is no value for the whole adsorbate. The rest is for the lowest product of those starts or of the same at other sites, which needn't be the lowest that there is.", "energy_of_that_product_eV": {"r²SCAN+rVV10": -2.93, "rev-vdW-DF2": -2.32, "vdW-DF2": -1.21}, "agreement": "The 3 functionals agree on the sign. They span 1.72 eV, or 59% of r²SCAN+rVV10's value.", "in_r²SCAN+rVV10": {"geometry": {"about": "A bond here is a distance within 0.4 Å of the sum of two covalent radii, or 0.3 Å with H.", "binding": "It is split into CH3In (bonded to the surface's Cu) and 2 × CH3 (bonded to the surface's Cu). Within the adsorbate 2 In–C bonds opened.", "bonds_to_the_surface": {"adsorbate In (which had bonds to 3 C) to surface Cu": {"ang": [2.65, 2.68, 2.68, 2.69, 2.7], "bond_index_ICOBI": [0.19, 0.31, 0.32, 0.3, 0.3]}, "adsorbate C (which had bonds to 3 H and 1 In) to surface Cu": {"ang": [2.04, 2.06, 2.1, 2.12], "bond_index_ICOBI": [0.32, 0.31, 0.24, 0.23]}}, "height_of_its_lowest_In_over_the_outermost_Cu_ang": 1.5, "its_most_changed_bonds_free_and_adsorbed_ang": {"C–H": [[1.091, 1.111], [1.092, 1.111], [1.089, 1.094], [1.089, 1.093]]}, "largest_move_in_the_slab_but_for_H_ang": {"Cu": 0.11}, "shortest_distance_to_its_periodic_images_ang": 4.05}, "rVV10's_term_within_the_whole_eV": -0.56, "bader_charges_e": {"net_on_the_adsorbate's_atoms": -0.38, "at_its_closest_bonds_before_and_after": {"adsorbate In (which had bonds to 3 C)": [1.23, 0.65], "adsorbate C (which had bonds to 3 H and 1 In)": [-0.38, -0.38], "surface Cu": [-0.01, 0.01]}}, "dipole_of_the_free_adsorbate_debye": 0.01, "work_function_clean_and_covered_eV": [4.53, 4.23], "d_band_centre_of_the_clean_site_from_the_fermi_level_eV": {"Cu": -2.84}, "other_relaxed_structures": [{"binding": "It is split into CH3In (bonded to the surface's Cu) and 2 × CH3 (bonded to the surface's Cu). Within the adsorbate 2 In–C bonds opened.", "energy_from_the_same_zero_eV": -2.78}], "structure": {"about": "In Å, from the slab's nearest atom, with z along the outward normal.", "cell_ang": [[10.07, 0.0, 0.0], [0.0, 10.681, 0.0], [0.0, 0.0, 27.0]], "adsorbate": ["In -6.26 -1.81 1.43", "C -1.28 0.02 1.69", "H -0.21 0.15 1.99", "H -1.61 -0.90 2.16", "H -1.79 0.88 2.13", "C -6.31 -1.70 3.59", "H -5.69 -2.50 4.01", "H -7.34 -1.84 3.92", "H -5.94 -0.73 3.92", "C -3.74 3.48 1.68", "H -4.12 2.56 2.12", "H -4.21 4.35 2.16", "H -2.67 3.54 1.97"], "nearest_atoms_of_the_slab": ["Cu 0.00 0.00 0.00", "Cu -2.51 3.55 -0.02", "Cu -2.42 -0.02 0.00", "Cu -4.92 3.52 0.00", "Cu -6.25 -1.81 -1.22", "Cu -7.50 -3.65 -0.08", "Cu -4.98 -3.62 -0.08", "Cu -4.98 0.02 -0.09", "Cu -7.51 0.04 -0.08", "Cu -3.71 1.73 -1.27", "Cu -1.22 1.78 -1.26", "Cu 0.05 3.54 -0.12", "Cu -1.20 -1.82 -1.24", "Cu -3.73 5.32 -1.27", "Cu -8.76 -1.79 -1.19", "Cu -2.47 -3.60 -0.10", "Cu -3.72 -1.79 -1.21"]}}, "as_the_other_functionals_relaxed_it": {"rev-vdW-DF2": {"lattice_longer_by_percent": 1.3, "bond_from_its_In_to_Cu_ang": 2.69}, "vdW-DF2": {"lattice_longer_by_percent": 5.4, "bond_from_its_C_to_Cu_ang": 2.1}}, "orbital_levels_from_the_vacuum_eV": {"about": "An empty level within 1.2 eV of the vacuum is left out.", "r²SCAN+rVV10": {"free_adsorbate": {"highest_filled": -6.04, "lowest_empty": -1.29}}}, "runs_below": "They are those on the slab with its adsorbate, and any that ran out of memory. The references' had like inputs, and are left out with their warnings. The first steps were stopped after six on purpose, which the DFT code can call a failure.", "run_times": ["relaxations with a learned potential, and not DFT (85 atoms): 14 s on one shared H100.", "search for poses with the learned potential PET-MAD-S 1.6.0 and D3 (85 atoms): 1,412 s on 16 vCPUs (AMD EPYC).", "r²SCAN+rVV10 first steps from several poses in the DFT code, 6 runs (85 atoms): 293 to 1,764 s each on 8 vCPUs (AMD EPYC, Intel Xeon).", "r²SCAN+rVV10 relaxation, 6 runs (85 atoms): 94 to 1,687 s each on 8 vCPUs (AMD EPYC, Intel Xeon).", "r²SCAN+rVV10 single point, 2 runs (85 atoms): 676 to 864 s each on 16 vCPUs (Intel Xeon).", "rev-vdW-DF2 relaxation (85 atoms): 1,443 s on 8 vCPUs (Intel Xeon).", "rev-vdW-DF2 single point (85 atoms): 107 s on 16 vCPUs (Intel Xeon).", "vdW-DF2 relaxation (85 atoms): 1,284 s on 8 vCPUs (Intel Xeon).", "vdW-DF2 single point (85 atoms): 207 s on 16 vCPUs (Intel Xeon)."]}